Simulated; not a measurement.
{"formula": "Ca2MgIr2Al", "space_group": "Ibam", "property": "relaxed structure and formation energy", "method": {"name": "r²SCAN", "program": "our DFT code", "known_error": "On alloys and other crystals with few anions or none in our tests, it missed measured formation enthalpies by 0.05 eV per atom and volumes by 1.5% on average. Its competing phases and elements may have used any of our builds. Put on one zero, their energies agreed within 0.13 meV per atom in nine of ten, but about one magnetic run in fifty ended in another state."}, "notes": ["A learned potential took the relaxation's first steps, and DFT finished it. No distortion of lower symmetry was looked for, except any that an order of spins or orbitals brings, so the crystal may be unstable against one.", "The values with spin–orbit coupling rest on a further run, with no atom moved. All the others leave it out. In our tests on six compounds, our DFT code and VASP differed by 0.01 eV per atom on average in the coupling's effect on the formation energy.", "The hull is built from a list of measured and predicted phases of these elements, in the same method. Most of those were relaxed by a learned potential and then loosely by DFT, which in a few left the potential's cell as it was.", "In our tests the cohesive energies of 22 transition metals missed by 0.4 eV per atom on average, and a compound carries its elements' errors in proportion.", "The states at the Fermi level are averaged over about 0.1 eV.", "The formation energy is relative to fcc Ca, hcp Mg, fcc Ir and fcc Al.", "Our list of phases has no other structure of this formula, so none was compared."], "structure": {"cell": {"a": 5.888, "b": 14.327, "c": 5.882}, "sites": [["Ca", "8j", 0.2458, 0.175, 0], ["Mg", "4a", 0, 0, 0.25], ["Ir", "8j", 0.2253, 0.3938, 0], ["Al", "4b", 0.5, 0, 0.25]], "relaxed_in": "r²SCAN", "before_relaxation": {"source": "a calculated one from the Alexandria database", "space_group": "Ibam", "cell": {"a": 5.939, "b": 14.395, "c": 5.92}, "sites": [["Ca", "8j", 0.2451, 0.1752, 0], ["Mg", "4a", 0, 0, 0.25], ["Ir", "8j", 0.2251, 0.3931, 0], ["Al", "4b", 0.5, 0, 0.25]]}}, "values": {"formation_energy_eV_per_atom": -0.559, "energy_above_hull_meV_per_atom": 42, "cohesive_energy_eV_per_atom": 4.51, "band_gap_eV": 0.0, "states_at_fermi_level_per_eV_per_atom": 0.25, "unenhanced_sommerfeld_coefficient_mJ_per_K2_per_mol_of_atoms": 0.59, "density_g_per_cm3": 6.91, "volume_Å3_per_atom": 20.67, "magnetic_order": "none", "formation_energy_with_spin_orbit_eV_per_atom": -0.527, "band_gap_with_spin_orbit_eV": 0.0, "states_at_fermi_level_with_spin_orbit_per_eV_per_atom": 0.27, "dimensions_of_bonding": 3, "is_polar": false, "nearest_neighbours_Å": {"Ir–Al": 2.5, "Mg–Ir": 2.66, "Ca–Ir": 2.99}, "neighbours": {"Ca": "5 Ir at 2.99 to 3.22 Å, 2 Mg at 3.25 Å, 2 Al at 3.27 Å and 4 Ca (2 at 3.64 and 2 at 3.65 Å)", "Mg": "4 Ir at 2.66 Å, 2 Mg at 2.94 Å, 2 Al at 2.94 Å and 4 Ca at 3.25 Å [distorted cuboctahedron]", "Ir": "2 Al at 2.50 Å, 2 Mg at 2.66 Å and 5 Ca at 2.99 to 3.22 Å", "Al": "4 Ir at 2.50 Å, 2 Al at 2.94 Å, 2 Mg at 2.94 Å and 4 Ca at 3.27 Å [distorted cuboctahedron]"}, "shortest_distances_of_other_pairs_Å": {"Ir–Ir": 3.96}, "lowest_mixture_of_other_formulas": [{"formula": "Ca2Ir2Al", "space_group": "C2/c", "share_of_atoms": 0.417, "formation_energy_eV_per_atom": -0.678, "structure_is_by_analogy": true}, {"formula": "CaMg2Ir", "space_group": "Pnma", "share_of_atoms": 0.333, "formation_energy_eV_per_atom": -0.392, "structure_is_by_analogy": true}, {"formula": "CaIrAl", "space_group": "P4/nmm", "share_of_atoms": 0.25, "formation_energy_eV_per_atom": -0.751, "structure_is_from": "our own calculations"}], "energy_above_that_mixture_meV_per_atom": 42}, "notes_on_the_results": {"notes": ["No lower state came from starting with parallel spins. The first, coarse run had moments, which died in the relaxation.", "Its electrons could fill whole bands, but these overlap the next by at least 1.51 eV."]}, "run_times": {"relaxation_and_ground_state": ["The learned potential PET-MAD, first guess at the structure, which DFT may not use (12 atoms): 12 s on 4 vCPUs (AMD EPYC).", "Our DFT code, r²SCAN single point, 4 runs (12 atoms): from 12 s (144 k-points, light settings) to 23 s (144 k-points, spin-polarised, light settings) on 4 vCPUs (AMD EPYC), summing to 70 s.", "Our DFT code, r²SCAN single point (12 atoms, 432 k-points): 11 s on 16 vCPUs (AMD EPYC).", "Our DFT code, r²SCAN relaxation, 2 runs (12 atoms, 147 k-points, spin-polarised, 5 steps): 16 to 17 s each on 16 vCPUs (AMD EPYC).", "Our DFT code, r²SCAN single point with band energies (12 atoms, 200 k-points, bands at 169 k-points): 23 s on 16 vCPUs (AMD EPYC).", "Our DFT code, r²SCAN single point with density of states (12 atoms, 75 k-points, 600-point k-mesh for the density of states): 12 s on 16 vCPUs (AMD EPYC).", "Our DFT code, r²SCAN+SOC single point with density of states (12 atoms, 75 k-points, 600-point k-mesh for the density of states): 31 s on 16 vCPUs (AMD EPYC).", "Together these used 35 vCPU-minutes."]}}